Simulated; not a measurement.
{"material": "amorphous SiO₂/largely crystalline HfO₂ with an oxide layer of 75% Ac and 25% Pb", "family": "dipole layers between amorphous silica and largely crystalline hafnia", "design": {"dopant": "Pb", "codopant": "Ac", "share": 75}, "added_cations_1e14_per_cm2": {"Ac": 5.44, "Pb": 1.81}, "method": "Learned potentials made this structure. NEP89 quenched the two films, and PET-MAD relaxed them, and then, with every mass set to 25 u, melted the middle of the stack at 5000 K, held it at 3200 K for 4.5 ps, cooled it to 1400 K in 9 ps and then to 100 K, and relaxed it. r²SCAN at 500 eV (PAW, Γ point, dipole correction) then relaxed it for up to 12 steps, towards 0.12 eV/Å. Atoms tagged 0 stayed where the potentials put them, and those tagged 2 moved as one body. The undoped stacks' and crystalline oxides' values were calculated beforehand in the DFT code, with the same PAW files. A threshold shift is the vacuum step of a blank, which is the same stack with a layer of HfO₂, less this stack's.", "check_against_measurements": "This method missed its check: for six elements, differences between mean shifts were 0.32 V off, where 0.25 was allowed and predicting no change gives 0.44. That supports a large change's direction, and not its size. The other quantities are unchecked. No measured shift was compared for Ac. No measured shift was compared for Pb.", "limits": "There is no silicon channel, gate metal or fixed charge, and the layer was put at the interface by hand. The potentials have no explicit long-range electrostatics. PET-MAD's energies favour large dipoles more than r²SCAN's do, so it probably exaggerates differences between layers. The slab's free faces can set its gap. The melt's height is fixed by an assumed volume for each oxide, which the added thickness mostly repeats.", "note": "This is one small glass. Its step scatters from glass to glass by 0.6 to 1.2 V, depending on the layer, so only the mean of many is a prediction. A state's shares are as the DFT code divides it among the atoms, and another division would give other shares.", "zero_of_the_shifts": "The blank only adds HfO₂ to HfO₂, which should shift nothing, yet its vacuum step lies 0.26 ± 0.05 V from that of the stack with no layer, for an unknown cause. So the zero of these shifts is unsure by about that much, and those from the blank were mostly more negative than the measured ones.", "threshold_shift_of_all_cells_V": {"mean": -0.815, "standard_error": 0.072, "cells": 127, "mean_from_the_stack_with_no_layer": -0.549}, "r2SCAN": {"vacuum_step_hafnia_less_silica_eV": 0.019, "slab_gap_eV": 3.885, "highest_filled_state_shares": {"O": 0.72, "Si": 0.02, "Hf": 0.03, "Ac": 0.01, "Pb": 0.22}, "lowest_empty_state_shares": {"O": 0.68, "Si": 0.28, "Hf": 0.0, "Ac": 0.02, "Pb": 0.01}, "threshold_shift_V": -1.295, "largest_force_left_eV_per_angstrom": 0.063, "dopants": {"Ac": {"effective_coordination_number": 5.17, "oxygen_bond_angstrom": 2.485, "share_of_its_oxygens_on_Si": 0.46, "share_of_its_oxygens_on_Hf": 0.58}, "Pb": {"effective_coordination_number": 4.49, "oxygen_bond_angstrom": 2.417, "share_of_its_oxygens_on_Si": 0.82, "share_of_its_oxygens_on_Hf": 0.18}}, "Si_O_Si_bridges": 42, "oxygens_on_one_Si": 12, "O_O_bonds": 0}, "structure_from_the_learned_potentials": {"cell_angstrom": [10.5, 10.5, 30.0], "elements": "O O O O O O Si O Si Si Si O O O O O Si Si Si O O O O O O Si Si Si O O O Si O O O O Si O O O O Si O O O O Si Si O O Si Si O O Si O O O O O Si Si Si Si O O O Si O O O Si O O Hf O O Hf Hf Hf O O O Hf O O O O Hf O O O Hf O O Hf O O O O Hf O Hf O O Hf O O O O O O Hf Hf Hf O Hf Hf O O O Hf Hf O Hf O O O Hf O Hf O O O O O O O O Hf Hf O O Hf Ac Ac Ac O O Ac Ac O O O O O O Ac O O Pb O Pb", "tags": "0100011001001011101011011001110111101000011011110111000011000001101010102222111211211221221221212221112212222111221111111222111212112121212222111111111111111111111", "positions_angstrom": [[2.609, 7.785, 8.319], [7.9, 3.049, 13.304], [5.663, 5.964, 8.536], [4.306, 8.141, 6.371], [8.296, 1.01, 6.207], [5.979, 6.15, 11.63], [10.393, 0.566, 12.434], [8.242, 5.737, 7.531], [5.286, 4.387, 8.47], [9.186, 2.671, 14.206], [10.488, 8.053, 6.485], [6.395, 3.799, 7.46], [10.215, 1.974, 13.152], [2.153, 3.563, 5.751], [1.936, 4.261, 10.195], [1.18, 9.227, 10.058], [0.015, 5.319, 13.851], [8.825, 5.439, 6.044], [1.28, 7.857, 9.198], [3.838, 4.085, 7.808], [3.542, 10.096, 10.768], [1.144, 5.176, 12.632], [0.274, 1.742, 6.04], [5.665, 3.327, 9.708], [7.612, 8.214, 12.199], [6.728, 1.001, 6.538], [0.624, 3.317, 6.285], [4.779, 5.477, 12.514], [7.65, 7.01, 9.865], [9.54, 0.287, 11.011], [6.477, 1.127, 8.165], [4.954, 9.896, 10.037], [9.864, 4.802, 9.998], [5.56, 8.536, 10.609], [1.448, 0.5, 11.987], [6.797, 8.0, 7.555], [0.507, 3.834, 9.47], [1.538, 8.068, 5.967], [9.853, 0.628, 8.235], [2.889, 5.972, 6.295], [6.051, 10.086, 6.114], [1.955, 5.488, 11.256], [5.782, 0.764, 10.519], [4.785, 4.361, 5.391], [1.917, 8.487, 12.418], [0.57, 6.303, 14.983], [2.121, 9.664, 11.377], [9.539, 1.277, 9.703], [9.567, 6.902, 5.747], [0.214, 2.318, 9.992], [5.08, 5.418, 15.563], [6.675, 7.531, 11.146], [9.976, 4.324, 5.715], [4.895, 9.647, 8.435], [7.15, 6.618, 8.348], [6.222, 2.207, 5.554], [5.014, 6.062, 14.033], [1.253, 6.721, 10.371], [7.487, 4.775, 5.282], [0.604, 3.731, 7.839], [3.409, 4.463, 6.274], [5.507, 8.925, 7.117], [6.265, 3.812, 5.84], [6.484, 1.894, 9.558], [3.422, 5.965, 11.736], [0.049, 7.833, 8.136], [8.081, 2.073, 9.874], [2.859, 7.511, 6.735], [10.045, 3.987, 14.684], [9.984, 9.557, 6.136], [3.603, 5.515, 16.17], [9.77, 0.587, 6.628], [8.857, 3.581, 22.704], [1.864, 8.832, 22.711], [7.108, 10.246, 23.19], [3.608, 1.186, 24.718], [10.405, 9.921, 20.975], [5.242, 3.531, 20.622], [1.805, 3.601, 20.527], [5.359, 2.333, 24.292], [3.935, 10.106, 21.064], [9.006, 4.497, 18.644], [3.613, 8.877, 24.67], [2.075, 9.479, 17.388], [6.867, 9.063, 16.329], [1.86, 6.11, 22.902], [7.11, 6.437, 24.714], [10.368, 7.408, 20.235], [7.109, 4.996, 23.188], [1.86, 3.582, 22.707], [0.069, 2.369, 20.822], [5.362, 3.579, 22.706], [3.609, 10.245, 23.193], [1.803, 2.01, 19.145], [8.859, 8.83, 22.708], [5.124, 10.16, 16.551], [0.111, 6.436, 24.716], [5.358, 0.858, 22.904], [7.11, 1.187, 24.714], [6.086, 6.196, 16.698], [5.303, 8.606, 20.647], [6.533, 1.083, 17.338], [8.858, 2.334, 24.289], [3.611, 3.628, 24.664], [7.075, 9.916, 21.051], [1.862, 7.581, 24.294], [1.86, 0.86, 22.903], [0.109, 1.188, 24.716], [3.611, 6.435, 24.714], [1.776, 7.73, 18.427], [3.55, 0.513, 17.599], [1.874, 4.78, 18.879], [0.109, 10.247, 23.192], [3.61, 4.996, 23.188], [9.036, 3.7, 20.521], [8.698, 1.827, 15.477], [0.145, 0.858, 19.473], [7.091, 7.709, 17.715], [5.426, 4.191, 18.74], [8.584, 1.821, 19.337], [3.684, 4.86, 20.989], [5.36, 7.582, 24.29], [1.86, 2.333, 24.292], [0.109, 8.878, 24.667], [7.078, 0.468, 19.178], [5.572, 1.633, 19.841], [0.281, 0.213, 17.557], [8.859, 0.857, 22.902], [1.632, 8.334, 20.509], [5.358, 8.83, 22.705], [8.752, 8.495, 20.587], [3.481, 2.422, 20.926], [5.36, 6.108, 22.899], [1.916, 10.03, 19.49], [7.107, 8.879, 24.664], [9.237, 5.866, 13.002], [7.11, 3.63, 24.666], [3.581, 7.597, 20.453], [0.106, 3.629, 24.663], [0.109, 4.997, 23.189], [8.86, 7.582, 24.293], [8.86, 6.109, 22.902], [8.869, 7.393, 17.116], [3.536, 0.946, 19.607], [9.864, 7.932, 11.951], [9.32, 9.814, 15.909], [3.824, 6.0, 18.533], [4.831, 3.899, 12.507], [8.499, 9.473, 18.835], [7.224, 3.429, 17.323], [0.178, 5.958, 17.619], [0.112, 4.838, 21.085], [3.78, 8.612, 16.613], [5.608, 9.348, 18.761], [7.006, 7.439, 19.911], [5.703, 3.909, 15.439], [1.079, 8.936, 15.773], [5.705, 2.149, 13.668], [4.858, 0.371, 14.794], [7.131, 4.332, 21.022], [2.588, 7.608, 14.627], [9.885, 9.88, 13.4], [8.119, 4.465, 11.37]]}, "structure_after_r2SCAN": {"cell_angstrom": [10.5, 10.5, 30.0], "elements": "O O O O O O Si O Si Si Si O O O O O Si Si Si O O O O O O Si Si Si O O O Si O O O O Si O O O O Si O O O O Si Si O O Si Si O O Si O O O O O Si Si Si Si O O O Si O O O Si O O Hf O O Hf Hf Hf O O O Hf O O O O Hf O O O Hf O O Hf O O O O Hf O Hf O O Hf O O O O O O Hf Hf Hf O Hf Hf O O O Hf Hf O Hf O O O Hf O Hf O O O O O O O O Hf Hf O O Hf Ac Ac Ac O O Ac Ac O O O O O O Ac O O Pb O Pb", "tags": "0100011001001011101011011001110111101000011011110111000011000001101010102222111211211221221221212221112212222111221111111222111212112121212222111111111111111111111", "positions_angstrom": [[2.609, 7.785, 8.319], [7.806, 3.037, 13.156], [5.663, 5.964, 8.536], [4.306, 8.141, 6.371], [8.296, 1.01, 6.207], [5.938, 6.184, 11.57], [10.385, 0.609, 12.405], [8.242, 5.737, 7.531], [5.286, 4.387, 8.47], [9.076, 2.67, 14.085], [10.488, 8.053, 6.485], [6.395, 3.799, 7.46], [10.162, 2.051, 13.033], [2.153, 3.563, 5.751], [1.929, 4.298, 10.142], [1.184, 9.285, 9.993], [-0.101, 5.283, 13.738], [8.825, 5.439, 6.044], [1.276, 7.887, 9.196], [3.838, 4.085, 7.808], [3.523, 10.173, 10.707], [1.073, 5.15, 12.556], [0.274, 1.742, 6.04], [5.652, 3.308, 9.682], [7.602, 8.247, 12.191], [6.728, 1.001, 6.538], [0.624, 3.317, 6.285], [4.724, 5.503, 12.434], [7.637, 7.042, 9.85], [9.545, 0.273, 10.981], [6.477, 1.127, 8.165], [4.948, 9.918, 10.034], [9.841, 4.797, 9.964], [5.539, 8.569, 10.626], [1.442, 0.568, 11.95], [6.797, 8.0, 7.555], [0.494, 3.84, 9.468], [1.538, 8.068, 5.967], [9.853, 0.628, 8.235], [2.889, 5.972, 6.295], [6.051, 10.086, 6.114], [1.914, 5.51, 11.217], [5.802, 0.769, 10.514], [4.785, 4.361, 5.391], [1.915, 8.543, 12.344], [0.392, 6.37, 14.789], [2.104, 9.731, 11.324], [9.551, 1.28, 9.701], [9.567, 6.902, 5.747], [0.231, 2.317, 9.976], [4.95, 5.365, 15.446], [6.667, 7.563, 11.142], [9.976, 4.324, 5.715], [4.895, 9.647, 8.435], [7.15, 6.618, 8.348], [6.222, 2.207, 5.554], [4.957, 6.078, 13.947], [1.204, 6.753, 10.353], [7.487, 4.775, 5.282], [0.604, 3.731, 7.839], [3.409, 4.463, 6.274], [5.507, 8.925, 7.117], [6.265, 3.812, 5.84], [6.499, 1.898, 9.552], [3.365, 6.034, 11.682], [0.049, 7.833, 8.136], [8.094, 2.074, 9.839], [2.859, 7.511, 6.735], [9.925, 3.983, 14.61], [9.984, 9.557, 6.136], [3.44, 5.464, 15.98], [9.77, 0.587, 6.628], [8.731, 3.438, 22.565], [1.738, 8.689, 22.572], [6.982, 10.102, 23.05], [3.482, 1.043, 24.579], [10.288, 9.799, 20.854], [5.113, 3.428, 20.479], [1.679, 3.496, 20.386], [5.233, 2.19, 24.153], [3.827, 9.994, 20.925], [8.87, 4.391, 18.508], [3.487, 8.734, 24.53], [1.952, 9.412, 17.272], [6.716, 8.927, 16.175], [1.735, 5.967, 22.762], [6.984, 6.293, 24.575], [10.242, 7.297, 20.1], [6.983, 4.852, 23.049], [1.734, 3.439, 22.568], [-0.054, 2.262, 20.701], [5.236, 3.436, 22.566], [3.483, 10.102, 23.054], [1.681, 1.909, 19.026], [8.733, 8.687, 22.569], [5.018, 10.07, 16.417], [-0.015, 6.293, 24.577], [5.232, 0.715, 22.765], [6.984, 1.044, 24.575], [5.92, 6.116, 16.603], [5.182, 8.489, 20.513], [6.471, 0.933, 17.196], [8.732, 2.19, 24.15], [3.485, 3.485, 24.524], [6.95, 9.809, 20.926], [1.736, 7.438, 24.155], [1.734, 0.717, 22.764], [-0.017, 1.045, 24.577], [3.485, 6.291, 24.575], [1.643, 7.654, 18.303], [3.455, 0.428, 17.481], [1.721, 4.667, 18.747], [-0.016, 10.104, 23.053], [3.484, 4.852, 23.049], [8.904, 3.593, 20.373], [8.585, 1.794, 15.326], [0.022, 0.76, 19.368], [6.943, 7.618, 17.597], [5.276, 4.089, 18.612], [8.445, 1.725, 19.235], [3.553, 4.746, 20.859], [5.234, 7.439, 24.151], [1.734, 2.19, 24.153], [-0.017, 8.735, 24.528], [6.956, 0.362, 19.065], [5.448, 1.543, 19.678], [0.189, 0.175, 17.449], [8.734, 0.714, 22.762], [1.506, 8.226, 20.355], [5.232, 8.687, 22.566], [8.635, 8.381, 20.446], [3.359, 2.315, 20.804], [5.234, 5.964, 22.76], [1.795, 9.945, 19.379], [6.981, 8.736, 24.525], [9.128, 5.782, 12.857], [6.984, 3.486, 24.527], [3.457, 7.496, 20.322], [-0.019, 3.486, 24.524], [-0.017, 4.854, 23.05], [8.734, 7.439, 24.154], [8.734, 5.966, 22.763], [8.723, 7.315, 17.023], [3.411, 0.852, 19.485], [9.889, 7.939, 12.035], [9.152, 9.793, 15.875], [3.68, 5.908, 18.393], [4.744, 3.93, 12.351], [8.4, 9.399, 18.705], [7.092, 3.32, 17.186], [0.044, 5.865, 17.467], [-0.023, 4.718, 20.955], [3.656, 8.534, 16.489], [5.52, 9.229, 18.622], [6.895, 7.338, 19.81], [5.568, 3.861, 15.289], [0.962, 8.869, 15.677], [5.557, 2.109, 13.518], [4.755, 0.299, 14.673], [7.004, 4.227, 20.905], [2.522, 7.568, 14.562], [9.878, 9.955, 13.393], [8.034, 4.485, 11.297]]}, "run_times": ["melt and quench of 2 cells with the learned potential PET-MAD, 64 runs (163 atoms): 2,033 to 6,212 s each on 4 vCPUs (AMD EPYC, Intel Xeon).", "r²SCAN relaxation, 128 runs (163 atoms): 341 to 1,994 s each on 16 vCPUs (AMD EPYC, Intel Xeon).", "HSE06 single point, 4 runs (163 atoms): 802 to 1,280 s each on 16 vCPUs (AMD EPYC, Intel Xeon)."]}